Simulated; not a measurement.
{"formula": "Ca4Te3S", "space_group": "P2/c", "property": "dielectric response", "method": {"name": "r²SCAN perturbation theory for the field, and r²SCAN+rVV10 finite displacements for the vibrations, at 0 K", "program": "dft", "known_error": "In our tests against measurements, in r²SCAN, electronic permittivities of main-group and closed-shell compounds were typically 4% too high (65 crystals), and static ones under 20 were 4% off (85, mostly measured at room temperature)."}, "notes": ["The indices and the reflectance, at normal incidence, hold well below the gap and above the vibrations, and the polarisability is by Clausius and Mossotti's relation. A single permittivity is a mean over directions, and the single index and the reflectance follow from the mean electronic permittivity. The principal indices are listed lowest first, and the birefringence is their spread.", "Tensors have x along a and y in the plane of a and b, and a Born tensor is that of the atom at its site's listed position, with a row for each direction of the field. An element's sites are numbered in the structure's order.", "The listed frequencies are harmonic, at Γ and transverse, with each degenerate set given once. Stability away from Γ wasn't calculated.", "The values leave out spin–orbit coupling.", "The remaining notes are on the crystal's structure and ground state.", "The gap in r²SCAN+rVV10 is typically 20 to 30% too narrow, by our tests.", "With spin–orbit coupling a gap in r²SCAN+rVV10 is usually too narrow, so it needn't be nearer the real one than the gap without."], "values": {"static_permittivity": 12.2, "electronic_permittivity": 5.68, "ionic_permittivity": 6.47, "refractive_index": 2.38, "principal_refractive_indices": [2.38, 2.382, 2.386], "birefringence": 0.006, "reflectance_below_the_gap": 0.167, "electronic_polarisability_Å3_per_formula_unit": 34.5, "static_permittivity_tensor": [[12.0, 0, 0.2], [0, 12.2, 0], [0.2, 0, 12.2]], "electronic_permittivity_tensor": [[5.67, 0, -0.01], [0, 5.67, 0], [-0.01, 0, 5.69]], "born_charges_e": [{"site": "Ca1", "mean": 2.34, "tensor": [[2.38, -0.05, -0.06], [-0.05, 2.29, -0.06], [-0.06, -0.06, 2.34]]}, {"site": "Ca2", "mean": 2.38, "tensor": [[2.35, -0.03, 0.06], [-0.03, 2.43, -0.07], [0.06, -0.06, 2.36]]}, {"site": "Te1", "mean": -2.31, "tensor": [[-2.37, 0, 0.05], [0, -2.27, 0], [0.04, 0, -2.29]]}, {"site": "Te2", "mean": -2.26, "tensor": [[-2.24, 0, -0.07], [0, -2.29, 0], [-0.06, 0, -2.26]]}, {"site": "Te3", "mean": -2.23, "tensor": [[-2.21, 0, 0.03], [0, -2.25, 0], [0.03, 0, -2.24]]}, {"site": "S", "mean": -2.62, "tensor": [[-2.64, 0, -0.01], [0, -2.63, 0], [0, 0, -2.6]]}], "infrared_active_frequencies_cm-1": [72, 80, 81, 104, 107, 110, 116, 119, 131, 133, 137, 170, 171, 176, 183, 191, 199, 201, 205, 217, 244], "permittivity_that_each_adds": [0.0, 0.02, 0.03, 0.05, 0.08, 0.21, 0.13, 0.64, 0.4, 0.46, 0.65, 0.26, 0.48, 0.48, 0.04, 0.23, 0.41, 0.95, 0.66, 0.28, 0.02], "other_optical_frequencies_cm-1": [63, 64, 70, 81, 82, 87, 104, 108, 110, 121, 131, 141, 142, 154, 171, 177, 180, 182, 196, 201, 202, 206, 213, 244], "highest_polar_longitudinal_frequency_cm-1": 265}, "structure": {"cell": {"a": 7.588, "b": 8.762, "c": 7.561, "beta": 109.51}, "sites": [["Ca", "4g", 0.2569, 0.1373, 0.0126], ["Ca", "4g", 0.2701, 0.3855, 0.4957], ["Te", "2e", 0, 0.1262, 0.25], ["Te", "2e", 0, 0.6234, 0.25], ["Te", "2f", 0.5, 0.8733, 0.25], ["S", "2f", 0.5, 0.3797, 0.25]], "relaxed_in": "r²SCAN+rVV10", "starting_structure": "a calculated one from the Alexandria database"}, "ground_state": {"method": "r²SCAN+rVV10", "program": "dft", "energy_above_hull_meV_per_atom": 45, "magnetic_order": "none"}, "notes_on_the_results": {"notes": ["Of the 6.47 that the ions add to the mean permittivity, 0.95 comes from the vibration at 201 cm⁻¹ (kinetic energy 72% Ca, 17% Te and 11% S), 0.66 from that at 205 cm⁻¹ (79% Ca and 16% Te) and 0.65 from that at 137 cm⁻¹ (51% Ca and 47% Te). The lowest vibration that adds 0.1 or more is at 110 cm⁻¹ (77% Te and 20% Ca), and adds 0.21. The polar vibrations' mean frequency, weighted by what each adds and taken over inverse squares, is 154 cm⁻¹.", "The lowest optical vibration's kinetic energy is 78% Te and 21% Ca, and the highest one's 99% Ca.", "The structure's symmetry forbids piezoelectricity."]}, "run_times": {"this_property": ["r²SCAN+rVV10 finite-difference Γ-point phonons with their ground state (16 atoms, 36 k-points): 5.1 min on 16 vCPUs (Intel Xeon).", "r²SCAN DFPT permittivity and Born charges with their ground state (16 atoms, 36 k-points, further k-points of its own for the field's response): 1.9 min on 16 vCPUs (Intel Xeon).", "Together these used 1.9 vCPU-hours."]}}